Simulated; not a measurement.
{"formula": "Na6CoBr8", "space_group": "R-3m", "property": "magnetic ordering temperature, exchange couplings and magnons", "method": {"name": "r²SCAN+U+rVV10 (U = 2.3 eV on Co) fit to collinear orders' energies, with a classical Monte Carlo", "program": "The DFT code and UppASD 6.0.2", "known_error": "On oxides and fluorides with a U it was mostly too low, and came within a quarter of the measured ordering temperature for 7 of 9 in our first test but only 1 of 11 in a second, where it gave 0.1 to 2 times the measured one, and it was far too high for a ferromagnetic iodide."}, "notes": ["The couplings are from the energies of collinear orders, with the relaxed crystal held. 13 runs were made, in cells of up to 60 atoms. The k-meshes have 8 to 18 points.", "The Curie–Weiss temperature is much rougher than an ordering temperature, and can have the wrong sign where couplings compete.", "A coupling's neighbours are the number of such pairs that an atom of its first site has, on average.", "With the same couplings, quantum spins S would have mean-field and Curie–Weiss temperatures (S + 1)/S times as large as these classical ones.", "With a U the couplings and magnons may still be too strong. Classical spins order too low, which can hide that in the temperature.", "The remaining notes are on the crystal's structure and ground state.", "In our tests on five chlorides and bromides, the gap in r²SCAN with a U was up to 1.5 eV too narrow.", "r²SCAN+U+rVV10 can choose the wrong magnetic order, or give one to a crystal that really has none.", "With a U, an order of the d orbitals can distort a crystal far more than it really does."], "caution": "Some of these results are doubtful; see the notes after them.", "structure": {"cell": {"a": 8.27, "c": 20.154}, "sites": [["Na", "9d", 0.5, 0, 0.5], ["Na", "9e", 0.5, 0, 0], ["Co", "3a", 0, 0, 0], ["Br", "6c", 0, 0, 0.2499], ["Br", "18h", 0.1515, 0.8485, 0.0755]], "relaxed_in": "r²SCAN+U+rVV10 (U = 2.3 eV on Co)", "starting_structure": "a calculated one, made by putting other elements into a structure from the Materials Project or the Crystallography Open Database and relaxing it with the learned potential PET-OMat"}, "values": {"neel_temperature_K": null, "mean_field_temperature_K": 1.6, "curie_weiss_temperature_K": -4.9, "model_keeps_the_order": true, "magnon_bandwidth_meV": 0.56, "mean_spins_with_what_they_induce_μB": {"Co": 3.0}, "chief_couplings": [{"pair": "Co–Co", "distance_Å": 8.24, "neighbours": 6, "spins": "67% opposed", "J_meV": -0.11}, {"pair": "Co–Co", "distance_Å": 8.27, "neighbours": 6, "spins": "67% opposed", "J_meV": -0.1}]}, "ground_state": {"method": "r²SCAN+U+rVV10", "program": "dft", "energy_above_hull_meV_per_atom": 14, "magnetic_order": "antiferromagnetic"}, "notes_on_the_results": {"notes": ["They are fitted to E = −Σ J e·e over pairs of unit vectors, so a positive J favours parallel spins. There are 4 couplings, out to 8.3 Å, which take in those of longer bonds. The fit misses the energies by 0.00 meV per spin, where those energies span 0.85 meV per spin.", "All of one atom's couplings add up to: Co +0.42 meV. In such a sum each counts as positive where it favours this order. In the model, parallel spins lie 0.85 meV per spin above this order, with the structure held.", "Cooled in UppASD, the model ends in a spiral or canted state, under 0.01 meV per spin below this order. That gain is only 0.3% of the cooled state's energy. In that state the Co–Co pairs at 8.24 Å that are parallel in this order have a mean cosine of +0.81, and the Co–Co pairs at 8.24 Å that are opposed in this order have a mean cosine of −0.95. That is so near to this order that it counts as the same.", "In a classical Monte Carlo (UppASD) it orders at 0.56 K, against 1.6 K in mean field. Many other orders have almost the same energy, and the order in which the simulated sample began may only be frozen in, so the Monte Carlo's figure is an upper bound.", "The magnons are from linear spin-wave theory without anisotropy, and long waves travel at 0.50 km/s in the fastest direction. The long waves' speed in the slowest direction couldn't be settled. But the long waves depend too much on distant couplings for that to be given as a value.", "The remaining notes are on the crystal's structure and ground state.", "The crystal's structure is within 0.1 Å of space group Fm-3m.", "The crystal's relaxation began in space group Fm-3m with 15 atoms in the primitive cell, and didn't keep that symmetry.", "The spins lie 8.2 Å or more apart and hardly couple, so they would be paramagnetic at all but the lowest temperatures."]}, "run_times": {"this_property": ["r²SCAN+U+rVV10 single point, 13 runs (spin-polarised): from 13 s (30 atoms, 18 k-points) to 50 s (60 atoms, 9 k-points) on 16 vCPUs (Intel Xeon), summing to 6.6 min.", "UppASD, classical Heisenberg Monte Carlo temperature scan with the model's ground state and spin waves (2 spins and 12 couplings per cell, supercells of some thousands of spins): 28 s on 16 vCPUs (AMD EPYC).", "Together these used 1.9 vCPU-hours."]}}